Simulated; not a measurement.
{"formula": "MgFeP", "space_group": "P4/nmm", "property": "magnetic ordering temperature, exchange couplings and magnons", "method": {"name": "r²SCAN linear response, with a classical Monte Carlo", "program": "The DFT code and UppASD 6.0.2"}, "notes": ["These values belong to the calculated collinear order, which may well not be the real one, and another order would have others.", "The spins are turned slightly, with all the electrons free to relax, and the energy is mapped on E = −Σ J e·e over pairs of unit vectors, so a positive J favours parallel spins.", "The Curie–Weiss temperature is much rougher than an ordering temperature, and can have the wrong sign where couplings compete.", "A coupling's neighbours are the number of such pairs that an atom of its first site has, on average.", "The remaining notes are on the crystal's structure and ground state.", "r²SCAN puts the magnetic metals Cr, Fe and Co too low in energy beside many of their compounds, so one that has been made can seem unstable, most of all where that element is among its competing phases.", "In square sheets of Fe in tetrahedra, r²SCAN gives moments that are too large, and often a gap. Real crystals with such sheets are mostly metals, with smaller moments or, as in FeSe and LiFeAs, no magnetic order.", "r²SCAN can give a metal moments that are too large, or that the real one lacks, and can choose the wrong order."], "caution": "Some of these results are doubtful; see the notes after them.", "values": {"neel_temperature_K": 1050, "mean_field_temperature_K": 2010, "curie_weiss_temperature_K": 1900, "model_keeps_the_order": true, "magnon_bandwidth_meV": 536, "fastest_magnon_speed_km_per_s": 13, "slowest_magnon_speed_km_per_s": 9.1, "mean_spins_with_what_they_induce_μB": {"Fe": 2.94}, "chief_couplings": [{"pair": "Fe–Fe", "distance_Å": 2.64, "neighbours": 4, "spins": "parallel", "J_meV": 112.2}, {"pair": "Fe–Fe", "distance_Å": 3.73, "neighbours": 4, "spins": "parallel", "J_meV": 37.0}, {"pair": "Fe–Fe", "distance_Å": 5.28, "neighbours": 4, "spins": "parallel", "J_meV": -3.3}, {"pair": "Fe–Fe", "distance_Å": 5.9, "neighbours": 8, "spins": "parallel", "J_meV": -9.7}, {"pair": "Fe–Fe", "distance_Å": 7.38, "neighbours": 8, "spins": "opposed", "J_meV": -0.6}]}, "structure": {"origin_choice": 2, "cell": {"a": 3.731, "c": 6.369}, "sites": [["Mg", "2c", 0.25, 0.25, 0.34], ["Fe", "2a", 0.75, 0.25, 0], ["P", "2c", 0.25, 0.25, 0.7498]], "relaxed_in": "r²SCAN", "starting_structure": "a calculated one from the Open Quantum Materials Database"}, "ground_state": {"method": "r²SCAN", "program": "dft", "energy_above_hull_meV_per_atom": 47, "magnetic_order": "antiferromagnetic"}, "notes_on_the_results": {"notes": ["In this calculation it is an insulator, with a gap of 0.19 eV. That is judged on a k-mesh, between whose points so narrow a gap may close. The moment on P (0.14 μB) counts as induced, and not as a spin. Induced moments are by Hirshfeld's partitioning.", "All of one atom's couplings add up to: Fe +519 meV. In such a sum each counts as positive where it favours this order. The model fades them out between 7 and 14 Å, and each sum is of the faded ones, though the chief couplings are given whole. In the model, parallel spins lie 14 meV per spin above this order, with the structure held.", "In the model this order is stable against every small turn, so no spiral, canting or other order lies lower.", "The magnons are from linear spin-wave theory without anisotropy. The highest magnons lie above this calculation's gap of about 0.19 eV, though the theory assumes that they lie far below the electrons' own excitations. So their bandwidth may be far too high.", "The response is on a k-mesh of 243 points, with a smearing of 0.05 eV. The DFT code warned that this smearing is too wide for a gap on that mesh, so the couplings may be far from those at 0 K."]}, "run_times": {"this_property": ["r²SCAN single point (12 atoms, 100 k-points, spin-polarised, light settings): 9 s on 4 vCPUs (AMD EPYC).", "r²SCAN single point with exchange couplings (12 atoms, 243 k-points, spin-polarised): 3.6 min on 16 vCPUs (Intel Xeon).", "UppASD, classical Heisenberg Monte Carlo temperature scan with the model's ground state and spin waves (4 spins and 504 couplings per cell, supercells of some thousands of spins): 4.4 min on 2 vCPUs (AMD EPYC).", "Together these used 67 vCPU-minutes."]}}